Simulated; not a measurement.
{"material": "Pb(001) on N-ended Ta₂N(−12−11) (ε-Fe₂N structure)", "family": "metal films on conducting carbides and nitrides", "design": {"metal": "Pb(001)", "substrate": "Ta2N(-12-11):N"}, "interface": "Pb(001) on N-ended Ta₂N(−12−11) (ε-Fe₂N structure)", "metal_structure": "fcc", "model": "A clean film on a clean face, at 0 K. It is strained to a common cell with at least six of its atoms to a layer, and never to a smaller one or a multiple of that, even where the two lattices match, so it usually meets the face at many different sites. The work of adhesion is the work to part them, or twice the metal's surface energy if that is less. The contact angle follows from it by the Young–Dupré equation.", "method": "r²SCAN+rVV10 with PAW at 450 eV, in the DFT code. The learned potential PET-MAD searched for the face's reconstruction and the film's placing, and DFT relaxed the lowest that it found, with the ceramic's lower half held and the film's outer layers rigid. There is no dipole correction. Each material's crystal and surface energy, and an insulator's band edges, were calculated once beforehand, and aren't among this design's timed runs.", "check_against_measurements": {"summary": "The work of adhesion was compared with published wetting, mostly read at second hand (Samsonov 1980, Xiao 1996, Nicholas 1998, Frage 2002, and others). Nearly all is of liquid drops, whose works were divided by 0.78, the median ratio of the liquids' measured tensions to the calculated surface energies. Only six pairs on these crystals were scored, too few for a verdict. Changes between Ag, Cu, Co and Ni on TiN were 0.89 J/m² off, against 1.68 for predicting none. The one change of substrate was 2.7 J/m² off, against a single doubtful angle for Co on ZrN, so the least change is supported only for a change of metal. On TiN and TiC, Ag, Cu, Co and Sn came out 0.5 to 1.2 J/m² too high. Pairs that reacted in the laboratory or were disputed were left out, though some are allowed here, such as Co on TiC. The angle was not scored, and the height is unchecked. Those six are all on the rock salt structure. Two that were found later, Cu on Mo₂C and Ag on Ti₂SnC, were missed by 0.1 and 0.2 J/m². The second was calculated to wet fully, so its value is just twice silver's surface energy. The other structures are unchecked, as are films of Sb, Bi and compounds.", "properties": {"work of adhesion": {"bar": "missed, with an error in a change of 1.30 J/m² where at most 0.45 was allowed, on 4 independent changes where 8 were needed", "least_change_taken_as_resolved": "1.5 J/m²"}}}, "warnings": ["This face's ending names its highest atoms, or an ionic crystal's highest cation, which needn't make up its whole outer plane."], "caution": "Some of these results are doubtful; see the notes after them.", "work_of_adhesion_J_per_m2": 0.93, "work_to_part_J_per_m2": 1.5, "work_to_part_before_sides_relax_J_per_m2": 1.9, "work_to_part_by_PET_MAD_J_per_m2": 1.26, "given_back_as_sides_relax_J_per_m2": {"film": 0.22, "ceramic": 0.18}, "contact_angle_degrees": 0, "metal_surface_energy_J_per_m2": 0.47, "ceramic_surface_energy_mean_of_both_faces_J_per_m2": 2.78, "first_layer_above_highest_ceramic_atom_angstrom": 1.68, "first_layer_to_nearest_ceramic_atom": {"Pb–Ta": {"least_angstrom": 2.92, "mean_angstrom": 3.04, "film_atoms": 8, "film_atoms_near_the_least": 8, "near_means_within_angstrom": 0.35}, "Pb–N": {"least_angstrom": 2.68, "mean_angstrom": 3.03, "film_atoms": 8, "film_atoms_near_the_least": 4, "near_means_within_angstrom": 0.35}}, "in_the_top_angstrom_of_a_cell_of_the_bare_face": "3 N and 2 Ta", "area_angstrom2": 102.1, "film_principal_strains": [0.0492, -0.0086], "angle_as_laid_between_film_shortest_in_plane_bond_and_face_shortest_repeat_degrees": 0.0, "k_mesh": [4, 2, 1], "crystals": ["Ta₂N is indexed in P-31m, with a = 5.279 Å, c = 4.921 Å, as DFT relaxed it. It started from the Materials Project's entry mp-1079438, which PET-MAD relaxed first."], "structure_relaxed_by_PET_MAD": {"cell_angstrom": [[7.217, 0.0, 0.0], [2.849, 14.149, 0.0], [0.0, 0.0, 28.469]], "elements": ["Ta", "Ta", "Ta", "Ta", "Ta", "Ta", "N", "N", "N", "N", "Ta", "Ta", "Ta", "Ta", "Ta", "Ta", "N", "N", "Ta", "Ta", "Ta", "Ta", "Ta", "Ta", "N", "N", "N", "N", "Ta", "Ta", "Ta", "Ta", "Ta", "Ta", "N", "N", "Ta", "Ta", "Ta", "Ta", "Ta", "Ta", "N", "N", "N", "N", "Ta", "Ta", "Ta", "Ta", "Ta", "Ta", "N", "N", "Ta", "Ta", "Ta", "Ta", "Ta", "Ta", "N", "N", "N", "N", "Ta", "Ta", "Ta", "Ta", "Ta", "Ta", "N", "N", "Pb", "Pb", "Pb", "Pb", "Pb", "Pb", "Pb", "Pb", "Pb", "Pb", "Pb", "Pb", "Pb", "Pb", "Pb", "Pb", "Pb", "Pb", "Pb", "Pb", "Pb", "Pb", "Pb", "Pb", "Pb", "Pb", "Pb", "Pb", "Pb", "Pb", "Pb", "Pb"], "positions_angstrom": [[1.958, 1.602, 5.676], [3.382, 8.676, 5.676], [7.266, 3.865, 5.649], [8.69, 10.94, 5.649], [5.224, 6.359, 5.649], [6.648, 13.434, 5.649], [7.007, 1.796, 5.5], [8.431, 8.871, 5.5], [3.145, 6.513, 5.501], [4.569, 13.588, 5.501], [2.906, 4.387, 5.88], [4.33, 11.462, 5.88], [4.875, 1.981, 5.88], [6.3, 9.056, 5.88], [8.278, 6.776, 5.95], [9.702, 13.851, 5.95], [6.759, 5.533, 6.813], [8.183, 12.608, 6.813], [5.252, 4.3, 7.81], [6.677, 11.374, 7.81], [7.16, 1.908, 7.843], [8.584, 8.983, 7.843], [3.284, 6.642, 7.844], [4.708, 13.716, 7.844], [3.113, 4.486, 7.971], [4.538, 11.561, 7.971], [5.013, 2.166, 7.97], [6.437, 9.24, 7.97], [4.836, 0.018, 8.198], [6.26, 7.093, 8.198], [0.973, 4.736, 8.197], [2.398, 11.811, 8.197], [2.894, 2.368, 8.208], [4.318, 9.442, 8.208], [1.424, 1.166, 9.18], [2.849, 8.241, 9.18], [8.592, 7.029, 10.186], [10.009, 14.109, 10.18], [3.306, 4.65, 10.164], [4.74, 11.752, 10.153], [5.213, 2.326, 10.166], [6.658, 9.405, 10.149], [5.025, 0.192, 10.375], [6.457, 7.268, 10.366], [1.179, 4.89, 10.371], [2.604, 11.97, 10.359], [0.956, 2.755, 10.516], [2.37, 9.837, 10.499], [2.889, 0.392, 10.524], [4.324, 7.468, 10.491], [6.259, 5.119, 10.582], [7.68, 12.2, 10.587], [4.75, 3.885, 11.568], [6.183, 10.967, 11.55], [3.234, 2.65, 12.488], [4.649, 9.726, 12.38], [5.184, 0.332, 12.539], [6.598, 7.429, 12.524], [1.33, 5.009, 12.538], [2.763, 12.082, 12.514], [1.152, 2.852, 12.708], [2.595, 9.943, 12.718], [3.041, 0.549, 12.72], [4.443, 7.645, 12.7], [4.285, 5.565, 12.775], [5.715, 12.598, 12.837], [6.294, 3.083, 12.799], [7.715, 10.161, 12.812], [0.92, 0.726, 12.903], [2.322, 7.816, 12.857], [8.081, 6.646, 13.649], [9.519, 13.683, 13.666], [7.835, 16.217, 15.359], [11.644, 16.071, 15.736], [12.951, 19.2, 15.309], [11.553, 23.02, 15.696], [10.666, 26.454, 15.115], [9.187, 19.436, 15.005], [15.62, 23.68, 15.187], [14.345, 26.818, 15.492], [6.381, 14.221, 17.891], [9.865, 14.225, 17.994], [9.886, 17.74, 17.978], [9.671, 21.251, 17.741], [9.426, 24.85, 18.055], [13.515, 17.744, 18.132], [13.405, 21.3, 17.968], [13.061, 24.861, 17.944], [8.142, 15.987, 20.492], [11.751, 15.987, 20.492], [11.561, 19.524, 20.492], [11.371, 23.062, 20.492], [11.181, 26.599, 20.492], [7.952, 19.524, 20.492], [14.979, 23.062, 20.492], [14.789, 26.599, 20.492], [6.433, 14.218, 22.969], [10.041, 14.218, 22.969], [9.852, 17.756, 22.969], [9.662, 21.293, 22.969], [9.472, 24.83, 22.969], [13.46, 17.756, 22.969], [13.27, 21.293, 22.969], [13.08, 24.83, 22.969]]}, "structure_relaxed_by_DFT": {"cell_angstrom": [[7.217, 0.0, 0.0], [2.849, 14.149, 0.0], [0.0, 0.0, 28.469]], "elements": ["Ta", "Ta", "Ta", "Ta", "Ta", "Ta", "N", "N", "N", "N", "Ta", "Ta", "Ta", "Ta", "Ta", "Ta", "N", "N", "Ta", "Ta", "Ta", "Ta", "Ta", "Ta", "N", "N", "N", "N", "Ta", "Ta", "Ta", "Ta", "Ta", "Ta", "N", "N", "Ta", "Ta", "Ta", "Ta", "Ta", "Ta", "N", "N", "N", "N", "Ta", "Ta", "Ta", "Ta", "Ta", "Ta", "N", "N", "Ta", "Ta", "Ta", "Ta", "Ta", "Ta", "N", "N", "N", "N", "Ta", "Ta", "Ta", "Ta", "Ta", "Ta", "N", "N", "Pb", "Pb", "Pb", "Pb", "Pb", "Pb", "Pb", "Pb", "Pb", "Pb", "Pb", "Pb", "Pb", "Pb", "Pb", "Pb", "Pb", "Pb", "Pb", "Pb", "Pb", "Pb", "Pb", "Pb", "Pb", "Pb", "Pb", "Pb", "Pb", "Pb", "Pb", "Pb"], "positions_angstrom": [[1.958, 1.602, 5.676], [3.382, 8.676, 5.676], [7.266, 3.865, 5.649], [8.69, 10.94, 5.649], [5.224, 6.359, 5.649], [6.648, 13.434, 5.649], [7.007, 1.796, 5.5], [8.431, 8.871, 5.5], [3.145, 6.513, 5.501], [4.569, 13.588, 5.501], [2.906, 4.387, 5.88], [4.33, 11.462, 5.88], [4.875, 1.981, 5.88], [6.3, 9.056, 5.88], [8.278, 6.776, 5.95], [9.702, 13.851, 5.95], [6.759, 5.533, 6.813], [8.183, 12.608, 6.813], [5.252, 4.3, 7.81], [6.677, 11.374, 7.81], [7.16, 1.908, 7.843], [8.584, 8.983, 7.843], [3.284, 6.642, 7.844], [4.708, 13.716, 7.844], [3.113, 4.486, 7.971], [4.538, 11.561, 7.971], [5.013, 2.166, 7.97], [6.437, 9.24, 7.97], [4.836, 0.018, 8.198], [6.26, 7.093, 8.198], [0.973, 4.736, 8.197], [2.398, 11.811, 8.197], [2.894, 2.368, 8.208], [4.318, 9.442, 8.208], [1.424, 1.166, 9.18], [2.849, 8.241, 9.18], [8.596, 7.036, 10.182], [10.015, 14.115, 10.185], [3.306, 4.665, 10.142], [4.743, 11.752, 10.14], [5.22, 2.327, 10.147], [6.672, 9.408, 10.141], [5.042, 0.175, 10.371], [6.471, 7.253, 10.362], [1.164, 4.907, 10.365], [2.595, 11.986, 10.362], [0.969, 2.759, 10.507], [2.388, 9.844, 10.497], [2.902, 0.413, 10.518], [4.331, 7.486, 10.494], [6.249, 5.114, 10.536], [7.674, 12.192, 10.546], [4.741, 3.882, 11.542], [6.185, 10.964, 11.54], [3.227, 2.638, 12.443], [4.651, 9.719, 12.373], [5.204, 0.342, 12.519], [6.618, 7.424, 12.505], [1.344, 5.03, 12.505], [2.792, 12.106, 12.501], [1.15, 2.89, 12.67], [2.594, 9.975, 12.66], [3.063, 0.552, 12.694], [4.472, 7.642, 12.687], [4.254, 5.568, 12.731], [5.666, 12.609, 12.772], [6.283, 3.071, 12.756], [7.709, 10.14, 12.79], [0.916, 0.743, 12.883], [2.328, 7.829, 12.835], [8.076, 6.643, 13.616], [9.507, 13.685, 13.636], [7.876, 16.182, 15.338], [11.709, 16.069, 15.674], [12.898, 19.24, 15.242], [11.498, 23.075, 15.615], [10.6, 26.4, 15.068], [9.139, 19.319, 14.956], [15.515, 23.602, 15.209], [14.395, 26.802, 15.44], [6.444, 14.28, 17.779], [9.932, 14.255, 17.856], [9.909, 17.719, 17.927], [9.481, 21.269, 17.51], [9.477, 24.891, 17.916], [13.596, 17.751, 17.97], [13.326, 21.315, 17.85], [13.049, 24.841, 17.857], [8.168, 16.006, 20.28], [11.777, 16.006, 20.28], [11.587, 19.543, 20.28], [11.397, 23.08, 20.28], [11.207, 26.618, 20.28], [7.978, 19.543, 20.28], [15.005, 23.08, 20.28], [14.815, 26.618, 20.28], [6.459, 14.237, 22.757], [10.067, 14.237, 22.757], [9.878, 17.774, 22.757], [9.688, 21.312, 22.757], [9.498, 24.849, 22.757], [13.486, 17.774, 22.757], [13.296, 21.312, 22.757], [13.106, 24.849, 22.757]]}, "work_of_adhesion_is_capped": "The calculated work to part is larger than the metal's own work of cohesion, so the work of adhesion is the latter. The work to part is the interface's, and a margin of under about 0.1 J/m² doesn't settle which would break first.", "notes_on_the_results": {"warnings": ["The first layer's atoms have moved sideways against one another by 0.7 Å in rms, so that layer has turned or rearranged under the rest of the film, and the results are for that structure. In PET-MAD this placing takes 1.26 J/m² to part, against a median of 1.26 for all 16."]}, "run_times": ["search of a film's placings with PET-MAD (104 atoms): 85 s on 16 vCPUs (AMD EPYC).", "r²SCAN+rVV10 relaxation of a slab, 5 runs (32 to 104 atoms): 85 to 1,202 s each on 16 vCPUs (AMD EPYC, Intel Xeon)."]}